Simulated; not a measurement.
{"material": "ZrZn on GaN(10-10)", "family": "contacts to nitride semiconductors", "design": {"semiconductor": "GaN", "face": "(10-10)", "contact": "ZrZn"}, "name": "ZrZn on GaN(10-10)", "semiconductor": "GaN", "semiconductor_face": "(10-10)", "contact": "ZrZn", "contact_structure": "relaxed from COD 1540230", "contact_space_group": "Pm-3m", "spin": "none, so any magnetic order is left out", "terminating_element": null, "segregated_element": null, "method": "Periodic cells of alternating semiconductor and contact, each with two interfaces and its own orientation of the contact, which takes the strain. The learned potential PET-MAD chose each cell's endings and arrangement. Our DFT code then relaxed all but the semiconductor's middle in r²SCAN (PAW, 480 eV). A barrier joins r²SCAN's Fermi level to the bulk's HSE06 band edges through the electrostatic potential in that middle, with spin–orbit coupling in the valence edge. It and the interface energy are means of the cell's two interfaces. The interface energy is against the bulk semiconductor and the strained contact, whose strain energy is the learned potential's, at the chemical potentials given, which are in the middle of any range that is left free, and against the pure element for any added atoms. That with no reservoir has each cell at the potentials that favour it least, of those that the two crystals allow. A relaxation has settled once its forces are under 0.12 eV/Å and the next step promises under 0.03 eV, or once they are under 0.35 eV/Å and two steps have gained under 0.03 eV.", "check_against_measurements": {"summary": "This method failed its comparison with measurements on such contacts. Against published electron barriers of 13 contacts on GaN and AlN, it was 1.16 eV off (root mean square), though studies of n-type and p-type layers differ by more than that among themselves. Within one study, the difference between two contacts was 1.00 eV off, which is worse than the 0.42 eV of predicting none. AlGaN₂, BN, most compounds and interface energies are unchecked. That comparison came before the search was made to favour stoichiometric faces, and a rerun of most of its cases was still worse than predicting none. The calculated gaps of GaN and AlN are 3.15 and 5.61 eV, against a measured 3.43 (Liu et al., MRS Proceedings) and 6.02 (Physical Review B 82, 075208, 2010). So these values are this method's, and aren't known to be a real contact's.", "properties": {}}, "notes": ["with one cell, the barrier is that of the arrangement found, and another search could give a different one", "every interface is clean and at 0 K; the search lets the outer 3 to 4 Å of each crystal mix, which for a reactive metal can take up most or all of the contact, as that may be only 11 Å thick", "the search is short and can miss the lowest arrangement, and the barriers have no image lowering or band bending", "the k-mesh is shifted to leave out the zone's centre, so states at a band's very edge aren't sampled; a negative barrier means that the Fermi level lies in the band, and its size is rough", "VASP supplied the band edges' small steps from the k-mesh to the true extrema, and the spin–orbit shift", "in choosing the cells, any more or less N than a stoichiometric face has was priced at whichever end of the semiconductor's range of chemical potentials favours it least"], "electron_barrier_eV": 0.78, "hole_barrier_eV": 2.38, "hse06_band_gap_eV": 3.15, "interface_energy_J_per_m2": 0.0, "interface_energy_with_no_reservoir_J_per_m2": 0.24, "values_are": "means over the cells", "cells_without_a_result": 0, "barrier_standard_error_eV": 0.27, "barrier_standard_error_is": "from the 0.27 eV by which such a contact's cells usually scatter", "chemical_potentials_against_the_elements_eV": {"Ga": -0.65, "N": -0.65, "Zr": -0.33, "Zn": -0.33}, "cells": [{"contact_face": "(100)", "contact_strains_percent": [4.2, -4.0], "area_angstrom2": 66.2, "formula": "Ga65N65Zn24Zr30", "electron_barrier_eV": 0.78, "hole_barrier_eV": 2.38, "interface_energy_J_per_m2": 0.0, "rough_electron_barriers_at_the_semiconductors_upper_and_lower_faces_from_the_field_in_its_middle_eV": [0.91, 0.64], "k_mesh": [4, 4, 1], "largest_force_eV_per_angstrom": 0.113, "relaxation_settled": true, "thickest_mixed_layer_angstrom": 0.9, "contact_atoms": 54, "contact_atoms_over_3.6_angstrom_from_the_semiconductors": 31, "structure_from_the_learned_potential": {"lattice_angstrom": [[6.377, 0.0, 0.0], [0.0, 10.388, 0.0], [1.517, 4.533, 38.555]], "species": ["Zn", "Zn", "Zn", "Zn", "Zn", "Zn", "Zr", "Zr", "Zr", "Zr", "N", "N", "Zr", "Zr", "Ga", "Ga", "N", "N", "Ga", "Ga", "N", "N", "Ga", "Ga", "Ga", "Ga", "N", "N", "N", "N", "N", "N", "Ga", "Ga", "Ga", "Ga", "Ga", "N", "Ga", "N", "Ga", "N", "Ga", "N", "Ga", "N", "Ga", "N", "Ga", "N", "Ga", "N", "Ga", "N", "Ga", "N", "Ga", "N", "Ga", "N", "Ga", "N", "Ga", "N", "Ga", "N", "Ga", "N", "Ga", "N", "Ga", "N", "Ga", "N", "Ga", "N", "Ga", "N", "Ga", "N", "Ga", "N", "Ga", "N", "Ga", "N", "Ga", "N", "Ga", "N", "Ga", "N", "Ga", "N", "Ga", "N", "Ga", "N", "Ga", "N", "Ga", "Ga", "Ga", "Ga", "N", "N", "N", "N", "Ga", "Ga", "N", "N", "N", "N", "Ga", "Ga", "N", "Ga", "Ga", "N", "Ga", "Ga", "N", "N", "Ga", "N", "N", "N", "Ga", "Ga", "N", "Ga", "Ga", "Ga", "N", "Ga", "Ga", "N", "Ga", "Zr", "Zr", "N", "N", "N", "Zr", "Zr", "Zr", "Zr", "Zn", "Zn", "Zn", "Zn", "Zn", "Zn", "Zr", "Zr", "Zr", "Zr", "Zr", "Zr", "Zn", "Zn", "Zn", "Zn", "Zn", "Zn", "Zr", "Zr", "Zr", "Zr", "Zr", "Zr", "Zn", "Zn", "Zn", "Zn", "Zn", "Zn", "Zr", "Zr", "Zr", "Zr", "Zr", "Zr"], "cartesian_positions_angstrom": [[-0.004, 5.422, -13.124], [3.188, 5.422, -13.124], [-0.0, 1.774, -12.623], [3.188, 1.774, -12.623], [-0.001, 8.952, -12.536], [3.187, 8.952, -12.536], [4.784, 3.853, -11.213], [1.596, 3.853, -11.214], [4.78, 6.854, -11.064], [1.592, 6.854, -11.065], [0.002, 5.339, -11.006], [3.19, 5.339, -11.006], [4.78, 0.255, -10.554], [1.591, 0.256, -10.554], [0.001, 2.504, -9.278], [3.19, 2.504, -9.278], [-0.003, 0.364, -9.199], [3.185, 0.364, -9.199], [0.002, 8.191, -9.201], [3.19, 8.191, -9.201], [6.377, 3.2, -7.379], [3.189, 3.2, -7.379], [6.376, 10.396, -7.29], [3.188, 10.396, -7.29], [-0.001, 5.106, -7.302], [3.188, 5.106, -7.302], [6.377, 8.465, -7.271], [3.189, 8.465, -7.271], [1.593, 5.828, -6.525], [4.782, 5.828, -6.525], [1.594, 0.654, -6.419], [4.782, 0.654, -6.419], [4.783, 7.802, -6.438], [1.595, 7.802, -6.438], [4.784, 2.58, -6.438], [1.595, 2.58, -6.438], [4.783, -0.011, -4.57], [4.782, 8.416, -4.601], [4.783, 5.186, -4.568], [4.782, 3.246, -4.618], [1.594, -0.011, -4.57], [1.594, 8.416, -4.601], [1.594, 5.186, -4.568], [1.594, 3.246, -4.618], [3.188, 7.792, -3.682], [3.188, 5.836, -3.682], [3.188, 2.599, -3.682], [3.188, 0.642, -3.682], [6.377, 7.792, -3.682], [6.377, 5.836, -3.682], [6.377, 2.599, -3.682], [6.377, 0.642, -3.682], [6.377, 0.002, -1.841], [6.377, 8.433, -1.841], [6.377, 5.196, -1.841], [6.377, 3.239, -1.841], [3.188, 0.002, -1.841], [3.188, 8.433, -1.841], [3.188, 5.196, -1.841], [3.188, 3.239, -1.841], [4.783, 7.792, -0.92], [4.783, 5.836, -0.92], [4.783, 2.599, -0.92], [4.783, 0.642, -0.92], [1.594, 7.792, -0.92], [1.594, 5.836, -0.92], [1.594, 2.599, -0.92], [1.594, 0.642, -0.92], [1.594, 0.002, 0.92], [1.594, 8.433, 0.92], [1.594, 5.196, 0.92], [1.594, 3.239, 0.92], [4.783, 0.002, 0.92], [4.783, 8.433, 0.92], [4.783, 5.196, 0.92], [4.783, 3.239, 0.92], [6.377, 7.792, 1.841], [6.377, 5.836, 1.841], [6.377, 2.599, 1.841], [6.377, 0.642, 1.841], [3.188, 7.792, 1.841], [3.188, 5.836, 1.841], [3.188, 2.599, 1.841], [3.188, 0.642, 1.841], [3.188, 0.002, 3.682], [3.188, 8.433, 3.682], [3.188, 5.196, 3.682], [3.188, 3.239, 3.682], [6.377, 0.002, 3.682], [6.377, 8.433, 3.682], [6.377, 5.196, 3.682], [6.377, 3.239, 3.682], [1.594, 7.796, 4.598], [1.594, 5.839, 4.598], [1.596, 2.594, 4.586], [1.594, 0.638, 4.611], [4.783, 7.794, 4.595], [4.783, 5.839, 4.598], [4.783, 2.594, 4.581], [4.782, 0.639, 4.606], [1.593, 5.197, 6.424], [4.786, 5.2, 6.426], [4.783, 10.386, 6.441], [1.594, 10.388, 6.45], [4.782, 3.245, 6.418], [1.598, 3.239, 6.43], [4.781, 8.433, 6.447], [1.593, 8.434, 6.453], [6.371, 2.591, 7.309], [3.2, 2.592, 7.318], [3.188, 5.841, 7.344], [0.002, 5.844, 7.35], [6.372, 0.638, 7.377], [3.193, 0.639, 7.377], [3.189, 7.799, 7.36], [6.374, 7.8, 7.362], [0.002, 3.245, 9.142], [3.176, 5.212, 9.162], [0.014, 5.208, 9.175], [3.2, 3.246, 9.17], [3.21, 10.38, 9.218], [6.358, 10.389, 9.224], [6.355, 8.438, 9.224], [3.201, 8.432, 9.223], [1.618, 2.519, 9.992], [1.597, 5.903, 10.078], [4.785, 5.854, 10.096], [1.602, 0.563, 10.129], [4.801, 2.623, 10.129], [1.586, 7.856, 10.126], [4.78, 0.672, 10.172], [4.779, 7.797, 10.156], [4.662, 4.795, 11.715], [1.712, 5.498, 11.966], [4.75, 8.474, 11.993], [1.586, 0.09, 12.084], [4.742, 0.114, 12.1], [1.556, 8.303, 12.052], [0.858, 3.151, 12.148], [3.22, 7.873, 13.296], [6.284, 7.93, 13.322], [4.791, 6.213, 13.673], [1.545, 3.03, 14.065], [4.692, 3.002, 14.135], [3.131, 1.505, 14.142], [3.189, 4.589, 14.148], [6.288, 1.488, 14.17], [6.237, 4.608, 14.252], [4.694, 9.654, 15.484], [1.543, 9.672, 15.501], [1.572, 6.617, 15.603], [4.677, 6.646, 15.713], [1.528, 2.998, 16.174], [4.685, 2.988, 16.194], [6.306, 4.921, 17.518], [6.3, 0.989, 17.423], [6.321, 8.182, 17.382], [3.106, 4.933, 17.505], [3.105, 0.987, 17.428], [3.118, 8.195, 17.416], [1.517, 6.606, 19.222], [1.522, 2.918, 18.982], [1.507, 9.796, 19.214], [4.711, 6.607, 19.224], [4.698, 2.918, 18.973], [4.72, 9.794, 19.208], [6.3, 4.677, 20.666], [6.301, 1.255, 20.777], [6.301, 8.203, 20.941], [3.112, 4.68, 20.662], [3.115, 1.245, 20.778], [3.113, 8.208, 20.942], [1.519, 6.292, 22.398], [1.521, 3.085, 22.368], [1.513, 9.972, 22.59], [4.704, 6.292, 22.398], [4.702, 3.086, 22.369], [4.71, 9.971, 22.59], [6.302, 4.687, 24.192], [6.299, 1.477, 24.115], [6.298, 7.998, 24.098], [3.113, 4.688, 24.193], [3.111, 1.473, 24.115], [3.11, 8.0, 24.098]]}, "structure_relaxed_in_r2scan": {"lattice_angstrom": [[6.377, 0.0, 0.0], [0.0, 10.388, 0.0], [1.51, 4.757, 38.545]], "species": ["Zn", "Zn", "Zn", "Zn", "Zn", "Zn", "Zr", "Zr", "Zr", "Zr", "N", "N", "Zr", "Zr", "Ga", "Ga", "N", "N", "Ga", "Ga", "N", "N", "Ga", "Ga", "Ga", "Ga", "N", "N", "N", "N", "N", "N", "Ga", "Ga", "Ga", "Ga", "Ga", "N", "Ga", "N", "Ga", "N", "Ga", "N", "Ga", "N", "Ga", "N", "Ga", "N", "Ga", "N", "Ga", "N", "Ga", "N", "Ga", "N", "Ga", "N", "Ga", "N", "Ga", "N", "Ga", "N", "Ga", "N", "Ga", "N", "Ga", "N", "Ga", "N", "Ga", "N", "Ga", "N", "Ga", "N", "Ga", "N", "Ga", "N", "Ga", "N", "Ga", "N", "Ga", "N", "Ga", "N", "Ga", "N", "Ga", "N", "Ga", "N", "Ga", "N", "Ga", "Ga", "Ga", "Ga", "N", "N", "N", "N", "Ga", "Ga", "N", "N", "N", "N", "Ga", "Ga", "N", "Ga", "Ga", "N", "Ga", "Ga", "N", "N", "Ga", "N", "N", "N", "Ga", "Ga", "N", "Ga", "Ga", "Ga", "N", "Ga", "Ga", "N", "Ga", "Zr", "Zr", "N", "N", "N", "Zr", "Zr", "Zr", "Zr", "Zn", "Zn", "Zn", "Zn", "Zn", "Zn", "Zr", "Zr", "Zr", "Zr", "Zr", "Zr", "Zn", "Zn", "Zn", "Zn", "Zn", "Zn", "Zr", "Zr", "Zr", "Zr", "Zr", "Zr", "Zn", "Zn", "Zn", "Zn", "Zn", "Zn", "Zr", "Zr", "Zr", "Zr", "Zr", "Zr"], "cartesian_positions_angstrom": [[-0.005, 5.22, -13.176], [3.193, 5.22, -13.176], [-0.003, 1.508, -12.602], [3.192, 1.508, -12.604], [0.001, 8.785, -12.5], [3.186, 8.788, -12.5], [4.783, 3.653, -11.308], [1.594, 3.653, -11.31], [4.783, 6.645, -11.029], [1.594, 6.644, -11.03], [0.0, 5.104, -11.078], [3.188, 5.103, -11.078], [4.782, 0.061, -10.409], [1.594, 0.068, -10.412], [-0.001, 2.456, -9.288], [3.19, 2.455, -9.288], [-0.0, 0.396, -9.149], [3.188, 0.397, -9.149], [0.001, 7.812, -9.07], [3.188, 7.809, -9.068], [6.377, 3.25, -7.444], [3.188, 3.25, -7.445], [6.377, 10.366, -7.261], [3.188, 10.366, -7.262], [-0.001, 5.242, -7.46], [3.189, 5.244, -7.464], [6.377, 8.45, -7.237], [3.188, 8.45, -7.237], [1.594, 5.818, -6.465], [4.782, 5.818, -6.464], [1.594, 0.682, -6.421], [4.782, 0.682, -6.421], [4.783, 7.771, -6.392], [1.594, 7.771, -6.392], [4.782, 2.642, -6.486], [1.595, 2.642, -6.486], [4.783, 0.009, -4.584], [4.783, 8.438, -4.572], [4.782, 5.184, -4.603], [4.783, 3.238, -4.619], [1.594, 0.009, -4.584], [1.594, 8.438, -4.572], [1.594, 5.185, -4.603], [1.594, 3.238, -4.619], [3.188, 7.792, -3.682], [3.188, 5.836, -3.682], [3.188, 2.599, -3.682], [3.188, 0.642, -3.682], [6.377, 7.792, -3.682], [6.377, 5.836, -3.682], [6.377, 2.599, -3.682], [6.377, 0.642, -3.682], [6.377, 0.002, -1.841], [6.377, 8.433, -1.841], [6.377, 5.196, -1.841], [6.377, 3.239, -1.841], [3.188, 0.002, -1.841], [3.188, 8.433, -1.841], [3.188, 5.196, -1.841], [3.188, 3.239, -1.841], [4.783, 7.792, -0.92], [4.783, 5.836, -0.92], [4.783, 2.599, -0.92], [4.783, 0.642, -0.92], [1.594, 7.792, -0.92], [1.594, 5.836, -0.92], [1.594, 2.599, -0.92], [1.594, 0.642, -0.92], [1.594, 0.002, 0.92], [1.594, 8.433, 0.92], [1.594, 5.196, 0.92], [1.594, 3.239, 0.92], [4.783, 0.002, 0.92], [4.783, 8.433, 0.92], [4.783, 5.196, 0.92], [4.783, 3.239, 0.92], [6.377, 7.792, 1.841], [6.377, 5.836, 1.841], [6.377, 2.599, 1.841], [6.377, 0.642, 1.841], [3.188, 7.792, 1.841], [3.188, 5.836, 1.841], [3.188, 2.599, 1.841], [3.188, 0.642, 1.841], [3.188, 0.002, 3.682], [3.188, 8.433, 3.682], [3.188, 5.196, 3.682], [3.188, 3.239, 3.682], [6.377, 0.002, 3.682], [6.377, 8.433, 3.682], [6.377, 5.196, 3.682], [6.377, 3.239, 3.682], [1.594, 7.795, 4.603], [1.594, 5.839, 4.592], [1.598, 2.592, 4.591], [1.594, 0.637, 4.609], [4.782, 7.795, 4.602], [4.783, 5.839, 4.591], [4.78, 2.592, 4.588], [4.782, 0.637, 4.608], [1.593, 5.192, 6.425], [4.788, 5.193, 6.422], [4.782, 10.385, 6.456], [1.593, 10.385, 6.457], [4.778, 3.236, 6.418], [1.608, 3.235, 6.424], [4.778, 8.431, 6.447], [1.592, 8.431, 6.448], [6.379, 2.581, 7.306], [3.197, 2.585, 7.349], [3.192, 5.836, 7.329], [0.0, 5.844, 7.336], [6.375, 0.629, 7.383], [3.188, 0.634, 7.384], [3.185, 7.795, 7.367], [6.372, 7.798, 7.368], [0.017, 3.24, 9.102], [3.193, 5.201, 9.151], [0.008, 5.191, 9.166], [3.21, 3.234, 9.204], [3.192, 10.385, 9.245], [6.37, 10.394, 9.256], [6.362, 8.438, 9.219], [3.181, 8.431, 9.216], [1.61, 2.562, 10.089], [1.602, 5.869, 10.053], [4.79, 5.857, 10.084], [1.602, 0.592, 10.179], [4.83, 2.591, 10.122], [1.579, 7.811, 10.13], [4.773, 0.642, 10.175], [4.772, 7.802, 10.137], [4.586, 4.875, 11.758], [1.773, 5.202, 11.863], [4.711, 8.481, 11.968], [1.611, 0.047, 12.144], [4.672, 0.114, 12.124], [1.536, 8.319, 12.03], [0.252, 3.176, 11.997], [3.199, 7.789, 13.24], [6.267, 8.043, 13.288], [4.812, 6.217, 13.615], [1.532, 3.013, 14.08], [4.712, 3.016, 14.125], [3.124, 1.527, 14.171], [3.156, 4.578, 14.201], [6.3, 1.51, 14.187], [6.258, 4.631, 14.309], [4.651, 9.6, 15.431], [1.592, 9.631, 15.453], [1.569, 6.701, 15.59], [4.688, 6.708, 15.648], [1.527, 3.006, 16.194], [4.675, 3.006, 16.206], [6.284, 4.957, 17.504], [6.283, 0.993, 17.409], [6.326, 8.198, 17.352], [3.104, 4.98, 17.492], [3.096, 0.996, 17.435], [3.132, 8.204, 17.421], [1.498, 6.649, 19.227], [1.51, 2.925, 18.953], [1.494, 9.81, 19.229], [4.724, 6.659, 19.229], [4.697, 2.929, 18.952], [4.72, 9.796, 19.224], [6.296, 4.7, 20.654], [6.29, 1.279, 20.77], [6.294, 8.223, 20.946], [3.106, 4.706, 20.635], [3.106, 1.26, 20.767], [3.102, 8.217, 20.938], [1.514, 6.271, 22.374], [1.522, 3.11, 22.333], [1.508, 10.02, 22.59], [4.696, 6.27, 22.374], [4.687, 3.114, 22.334], [4.701, 10.018, 22.59], [6.293, 4.693, 24.197], [6.291, 1.535, 24.133], [6.294, 8.006, 24.056], [3.104, 4.698, 24.198], [3.105, 1.532, 24.139], [3.106, 8.012, 24.056]]}}], "notes_on_the_results": {"notes": ["the search could add or remove atoms at the chemical potentials given, as if from a reservoir, and the interface energy includes what that gained; had the two crystals been their only source, with pure elements left over, the same cells would give 0.24 J/m², or less if those elements reacted in turn"]}, "run_times": ["structure search with the learned potential PET-MAD (184 atoms): 816 s on 16 vCPUs (AMD EPYC).", "r²SCAN relaxation in our DFT code (184 atoms): 450 s on 16 vCPUs (AMD EPYC).", "r²SCAN single point in our DFT code (184 atoms): 1,404 s on 16 vCPUs (AMD EPYC)."]}